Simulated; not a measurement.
{"film": "amorphous In–Ga–Zn oxide (In:Ga:Zn = 4:1:1)", "defect": "an oxygen vacancy", "method": "Plane-wave PAW DFT in VASP 6.6.1, with the potentials In_d, Ga_d_GW, Zn, O and H, at 450 eV, in a periodic amorphous cell of about 72 metal atoms, made self-consistent at the one k-point (¼, ¼, ¼). Each run begins with a rough one in PBEsol, which in a charged cell gives a BRMIX warning, as it starts from neutral atoms. Every run is a single point at a structure that r²SCAN relaxed in our DFT code, in a cell that a learned potential had quenched. A defect's structure is a minimum from a search about one site. It needn't be the lowest there, nor its charge the stable one. The cell has one defect for about 100 O, and a uniform background cancels any charge. Its O are matched to the perfect film's by the least movement, which also names any vacant site, and a distance from the defect is from the nearest of that site and its H. r²SCAN and LAK are meta-GGAs, and HSE06 is a screened hybrid. A shift is a core electron's binding energy, as XPS sees it, less its element's mean in the perfect cell. An initial-state shift has no hole, and is that of the depth of r²SCAN's 1s level, for the metals too. A shift with the hole comes from the cost in total energy of taking an electron from one atom's O 1s, In 3d, Ga 2p or Zn 2p shell and out of the cell, while the valence electrons relax, without spin, and the atoms and the other core electrons are held. That cost less the 1s level's depth is set against its mean over eight O, or two atoms of that metal, drawn at random from the perfect cell, and the difference is added to the initial-state shift. A defect's cell is aligned with the perfect one on the levels of the half of the atoms that lie furthest from the defect. The atoms described are any hydroxyl's O, the nearest metal to any H on metal and, where electrons are trapped, the nearby metal or pair of metals whose spheres gain most s electrons in r²SCAN. Beside an H, those must also match the metals that hold the electrons in our DFT code. If that leaves no O or no metal, the most changed one is added, which is that within 4 Å whose 1s level the defect moves most, up or down. In, Ga and Zn count as bonded to O within 2.65, 2.35 and 2.5 Å, and to H within 2.45, 2.2 and 2.25, and H to O within 1.3.", "film's_making": "The film is modelled by 7 cubic, periodic and stoichiometric cells of 174 atoms, with no surface and no hydrogen of their own. A learned potential cooled each from a melt, at 10 K/ps from 1,900 to 700 K, at no pressure. 1 more of this film's cells was dropped for beginning to crystallise. r²SCAN relaxed the cells to zero pressure, though a cube keeps a shear stress of about 1 GPa, and aged them: it put a vacancy (neutral, and +2) or a proton at each O, or a hydride beside each metal atom, relaxed, undid that and relaxed again, and kept any form that was over 0.04 eV lower with no O–O or metal–metal bond. A wider search can still find lower ones. A sputtered or ALD film isn't made so, and its structure may differ.", "known_errors": "An initial-state shift can have the wrong sign beside a defect: in our first 450 or so defects, r²SCAN's hole added 0.4 to 1.0 eV at a hydroxyl, and took 0.3 to 1.0 eV from a metal with trapped electrons, 0.2 ± 0.1 from a hydride's metal and 0.1 ± 0.2 from an O beside a vacancy. Beside a charged defect that was alone, with no free carriers, the shifts would be roughly 0.2 eV higher for each positive charge and lower for each negative one, which can be 100% of them, and that isn't added. The few drawn atoms leave the zero of the shifts with a hole unsure by about 0.04 eV, or 8% of a shift of 0.5 eV. In five defects' cells, a cutoff of 600 eV or four k-points moved r²SCAN's shifts by at most 0.01 eV, or 2% of their mean size. Between gases, such shifts were within about 5% of those of PySCF with all electrons, though each metal had only two or three gases. No larger cell was tried, and no second code has repeated a film.", "lab_check": "Against hydroxyls' measured O 1s shifts in eight crystalline hydroxides and oxyhydroxides, r²SCAN's were 14% (0.16 eV) off on average, mostly too small, which passes our bar of 25%. LAK's and HSE06's were 12% off. In amorphous InGaZnO₄, ZnGa₂O₄ and ZnAl₂O₄, seven separations of O 1s from a metal's line, less the same in that metal's own oxide, were 92% (0.23 eV) off in r²SCAN, which misses that bar, though the sources themselves scatter by 0.1 to 0.3 eV. The shifts of metal–metal bonds in GaSe and InSe had the right sign and were 33% too small, but are too few for a test. No shift at a vacancy or a hydride was checked.", "series": "XPS shifts: oxygen vacancies in amorphous In–Ga–Zn oxide (In:Ga:Zn = 4:1:1)", "cell": {"name": "cell 4, site 160", "atoms_with_no_defect": "In48 Ga12 Zn12 O102", "side_Å": 13.05, "film's_density_g/cm³": 6.37}, "charge": "+2", "metals_about_the_vacant_site_in_the_perfect_film": "In3Ga", "atoms_within_4_Å_of_the_defect_or_described_below,_by_their_numbers_in_this_cell,_xyz_in_Å": "the vacant site: 0.00 0.00 0.00; In 41: -1.46 1.64 -0.36; In 6: -0.14 -1.07 -2.11; O 152: -1.89 0.45 1.46; O 161: -0.78 0.88 -2.30; O 114: 2.58 0.16 -0.05; Ga 57: -0.74 -0.67 2.40; O 101: 0.30 2.64 0.48; In 26: 1.92 1.51 1.40; O 90: -0.57 -2.32 1.64; O 135: 0.68 0.49 2.86; O 140: -0.56 -2.90 -1.27; O 109: -3.12 0.33 -1.08; O 150: 1.83 -1.22 -2.57; O 123: 1.96 -3.00 0.07; In 34: 3.17 -1.75 -1.00", "atoms": [{"line": "O 1s of atom 161", "is": "the most changed O within 4 Å", "neighbours_(and_how_many_O_each_metal_has)": "In at 2.06 Å (4 O), Ga at 2.14 Å (5 O), In at 2.19 Å (5 O), Zn at 2.28 Å (5 O)", "from_the_defect_Å": 2.59, "in_the_perfect_film": "Ga at 1.97 Å (5 O), Zn at 2.12 Å (5 O), In at 2.19 Å (5 O), In at 2.23 Å (6 O)", "moved_from_there_Å": 0.23, "initial-state_shift_in_r²SCAN_eV": 0.96, "of_which_the_change_from_the_perfect_film_eV": 0.79, "shift_with_the_hole_eV": {"r²SCAN": 0.69, "LAK": 0.69, "HSE06": 0.76}}, {"line": "In 3d of atom 6", "is": "the most changed metal within 4 Å", "neighbours": "O at 2.03, 2.06, 2.06 and 2.11 Å; nearest metal Zn at 3.15 Å", "from_the_defect_Å": 2.37, "in_the_perfect_film": "O at 2.05, 2.08, 2.15, 2.17 and 2.19 Å; nearest metal In at 3.20 Å", "moved_from_there_Å": 0.32, "initial-state_shift_in_r²SCAN_eV": 0.9, "of_which_the_change_from_the_perfect_film_eV": 0.64, "shift_with_the_hole_eV": {"r²SCAN": 0.81, "LAK": 0.8, "HSE06": 0.92}}], "other_atoms_within_4_Å": {"columns": "the atom (and its neighbours), its distance from the defect in Å, its initial-state shift in r²SCAN, and the change in that from the perfect film, in eV", "rows": ["In 41 (5 O, was 6 O) 2.22 1.00 0.42", "O 152 (In2Ga) 2.43 0.58 0.41", "O 114 (In3) 2.59 -0.66 0.23", "Ga 57 (4 O) 2.60 0.14 0.20", "O 101 (In3Ga) 2.70 0.57 0.18", "In 26 (5 O, was 6 O) 2.82 0.23 -0.10", "O 90 (In2Ga) 2.90 -0.12 -0.07", "O 135 (In3Ga) 2.98 0.53 -0.07", "O 140 (InGaZn) 3.22 0.63 0.33", "O 109 (In2Zn2) 3.32 0.21 0.17", "O 150 (In4) 3.38 0.23 0.20", "O 123 (In2Ga) 3.58 -0.18 -0.03", "In 34 (6 O) 3.75 -0.33 0.09"]}, "initial-state_shifts_in_r²SCAN_of_the_cell's_101_O": {"mean_change_from_the_perfect_film_of_the_10_within_4_Å_eV": 0.21, "greatest_eV": {"here": 0.96, "at_the_same_sites_in_the_perfect_film": 0.64}, "number_over_+0.8_eV": {"here": 1, "at_the_same_sites_in_the_perfect_film": 0}}, "rough_addition_to_the_shifts_beside_the_defect_if_it_were_alone,_with_no_background_or_free_carriers,_as_a_point_charge_in_the_film's_calculated_static_permittivity_eV": 0.37, "mean_seconds_for_one_hole_on_16_vCPUs,_with_the_last_two_starting_from_r²SCAN's_orbitals": {"the start in PBEsol": 216, "r²SCAN": 346, "LAK": 369, "HSE06": 2312}, "run_times": ["r²SCAN ground state, with core levels and field gradients, in VASP, 2 runs (173 to 174 atoms): 746 to 749 s each on 16 vCPUs (AMD EPYC).", "single points with a core hole in r²SCAN, then LAK, then HSE06, in VASP, 2 runs (173 atoms): 2,689 to 3,800 s each on 16 vCPUs (AMD EPYC, Intel Xeon).", "LAK ground state, with core levels and field gradients, in VASP (173 atoms): 1,208 s on 16 vCPUs (AMD EPYC).", "HSE06 ground state, with core levels and field gradients, in VASP (173 atoms): 2,580 s on 16 vCPUs (Intel Xeon)."]}